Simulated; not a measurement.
{"formula": "K2MgInCl6", "space_group": "R-3m", "property": "orbital make-up of the electronic states", "method": {"name": "r²SCAN+rVV10, with Löwdin's projections of the states", "program": "our DFT code", "known_error": "In our tests on 61 crystals, our DFT code and VASP agreed within 0.05 eV on a centre and 1 point on a share nine times in ten, but another choice of orbitals often changes a share by 10 to 60% of itself, and typically moves a centre by 0.1 eV, or by 0.3 for an early metal's d and 0.7 for a metal's p."}, "notes": ["Our DFT code projects the states on free atoms' orbitals, made orthogonal by Löwdin's method, and our own script averages over energy, so counts and shares are approximate.", "A shell's centre is the mean energy of the middle 80% of its filled states, over all its element's atoms, and its marks are the means around their 10% and 90% points. Its count includes its share of the bonds, so a formally empty shell has one too.", "Energies are from the valence-band top, and states are counted down to −17 eV. A shell may have gaps between its marks, so its centre is a mean and needn't be a level. Weight in a distant band can pull a mark far out, and the centre too.", "The shares of the highest filled and the lowest empty state are means over any states that are degenerate with them. Those within 0.3 eV can differ, since a flatter band nearby can outweigh that state.", "The rest of the states lies in shells that aren't named, such as most elements' outer s, or in no orbital, as between the atoms. Most metals' empty p shells aren't projected on, so their neighbours' counts and shares take in part of that weight.", "These states are calculated without spin–orbit coupling, which would split In 5p.", "The remaining notes are on the crystal's structure and ground state.", "The gap of a halide in r²SCAN+rVV10 is typically 25 to 35% too narrow, by our tests."], "values": {"filled_shells": {"K 3p": {"electrons_per_atom": 6.0, "centre_eV": -13.26, "lower_mark_eV": -13.5, "upper_mark_eV": -13.0}, "In 5s": {"electrons_per_atom": 1.4, "centre_eV": -3.19, "lower_mark_eV": -10.0, "upper_mark_eV": 0.0}, "In 5p": {"electrons_per_atom": 1.1, "centre_eV": null, "lower_mark_eV": null, "upper_mark_eV": -2.5}, "Cl 3p": {"electrons_per_atom": 5.7, "centre_eV": -2.78, "lower_mark_eV": -4.4, "upper_mark_eV": -1.6}}, "shares_within_0.3_eV_of_the_valence_band_top_percent": {"In 5s": 55, "Cl 3p": 40, "the rest": 5}, "shares_within_0.3_eV_of_the_conduction_band_bottom_percent": {"In 5s": 50, "Cl 3p": 31, "the rest": 19}, "shares_of_the_highest_filled_state_percent": {"In 5s": 56, "Cl 3p": 41, "the rest": 3}, "shares_of_the_lowest_empty_state_percent": {"In 5s": 49, "Cl 3p": 29, "the rest": 21}}, "structure": {"cell": {"a": 7.072, "c": 40.797}, "sites": [["K", "6c", 0, 0, 0.1168], ["K", "6c", 0, 0, 0.2719], ["Mg", "6c", 0, 0, 0.4177], ["In", "3a", 0, 0, 0], ["In", "3b", 0, 0, 0.5], ["Cl", "18h", 0.1621, 0.8379, 0.4623], ["Cl", "18h", 0.1687, 0.8313, 0.6099]], "relaxed_in": "r²SCAN+rVV10", "starting_structure": "a calculated one from the Alexandria database"}, "ground_state": {"method": "r²SCAN+rVV10", "program": "our DFT code", "energy_above_hull_meV_per_atom": 95, "magnetic_order": "none"}, "notes_on_the_results": {"notes": ["Part of In 5p lies far down, among the s bands, which pull its lower mark down to −15.7 eV, and can pull its centre too, which comes out at −8.10 eV, so neither is given as a value.", "The highest energy at which K 3p holds most of the states is −13.01 eV, and the next band begins 6.25 eV above that."]}, "run_times": {"this_property": ["Our DFT code, r²SCAN+rVV10 single point with density of states (20 atoms, 4×4×4 k-mesh, 9×9×9 k-mesh for the density of states): 64 s on 16 vCPUs (Intel Xeon)."]}}